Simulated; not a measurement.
{"formula": "Ac2TeSF2", "space_group": "P-3m1", "property": "effective masses", "method": {"name": "r²SCAN without spin–orbit coupling or phonons, as the bare bands' conductivity masses, averaged over each edge's carriers at 300 K", "program": "The DFT code and BoltzTraP2 26.3.1", "known_error": "In our tests against HSE06 with spin–orbit coupling, r²SCAN's mean masses were 8% off for the electrons of 12 semiconductors and 13% off for the holes of nine, which were mostly too light."}, "notes": ["A carrier's mass is the harmonic mean over directions.", "The distance to the next band is the least at one k-point, among the states within 0.1 eV of the edge.", "Spin–orbit coupling on its heavy atoms can change the masses markedly.", "Spin–orbit coupling splits a degenerate valence top, and can make the holes' density-of-states mass lighter.", "The remaining notes are on the crystal's structure and ground state.", "The gap in r²SCAN is typically 20 to 30% too narrow, by our tests.", "With spin–orbit coupling a gap in r²SCAN is usually too narrow, so it needn't be nearer the real one than the gap without."], "structure": {"cell": {"a": 4.397, "c": 8.586}, "sites": [["Ac", "2d", "1/3", "2/3", 0.2734], ["Te", "1a", 0, 0, 0], ["S", "1b", 0, 0, 0.5], ["F", "2d", "1/3", "2/3", 0.7225]], "relaxed_in": "r²SCAN", "starting_structure": "a calculated one from the Alexandria database"}, "values": {"electron_mass_mₑ": 0.38, "electron_masses_by_direction_mₑ": {"in the ab plane": 0.39, "along c": 0.38}, "electron_density_of_states_mass_mₑ": 0.37, "effective_density_of_conduction_states_at_300_K_per_cm3": 5.7e+18, "conduction_bottom_at": "Γ", "distance_to_the_next_conduction_band_eV": 1.49, "hole_mass_mₑ": 1.1, "hole_masses_by_direction_mₑ": {"in the ab plane": 0.77, "along c": 5.3}, "hole_density_of_states_mass_mₑ": 2.1, "effective_density_of_valence_states_at_300_K_per_cm3": 7.5e+19, "valence_top_at": "Γ", "distance_to_the_next_valence_band_eV": 0.0}, "ground_state": {"method": "r²SCAN", "program": "dft", "energy_above_hull_meV_per_atom": 8, "magnetic_order": "none"}, "notes_on_the_results": {"notes": ["Two bands meet at the valence top, to within 5 meV."]}, "run_times": {"this_property": ["r²SCAN single point with band energies, 4 runs (6 atoms, 81 k-points): from 6 s (bands at 54 k-points) to 9 s (bands at 122 k-points) on 4 vCPUs (AMD EPYC), summing to 30 s.", "r²SCAN single point with band energies, 2 runs (6 atoms, 81 k-points, bands at 320 k-points): 15 to 17 s each on 16 vCPUs (Intel Xeon).", "BoltzTraP2, band interpolation and Boltzmann transport (6 atoms, 3 bands, 349 irreducible k-points): 20 s on 4 vCPUs (AMD EPYC).", "Together these used 12 vCPU-minutes."]}}